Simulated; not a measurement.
{"formula": "C2H9NO6P2", "space_group": "P-1", "property": "dielectric response", "method": {"name": "r²SCAN perturbation theory for the field, and r²SCAN+rVV10 finite displacements for the vibrations, at 0 K", "program": "dft", "known_error": "In our tests against measurements, in r²SCAN, electronic permittivities of main-group and closed-shell compounds were typically 4% too high (65 crystals), but no tested crystal was molecular or hydrogen-bonded."}, "notes": ["The indices and the reflectance, at normal incidence, hold well below the gap and above the vibrations, and the polarisability is by Clausius and Mossotti's relation. A single permittivity is a mean over directions, and the single index and the reflectance follow from the mean electronic permittivity. The principal indices are listed lowest first, and the birefringence is their spread.", "Tensors have x along a and y in the plane of a and b, and a Born tensor is that of the atom at its site's listed position, with a row for each direction of the field. An element's sites are numbered in the structure's order.", "The listed frequencies are harmonic, at Γ and transverse, with each degenerate set given once, and a negative one is imaginary. Stability away from Γ wasn't calculated.", "The remaining notes are on the crystal's structure and ground state.", "The gap in r²SCAN+rVV10 is typically 20 to 30% too narrow, by our tests."], "caution": "Some of these results are doubtful; see the notes after them.", "values": {"static_permittivity": null, "electronic_permittivity": 2.53, "ionic_permittivity": null, "refractive_index": 1.59, "principal_refractive_indices": [1.571, 1.599, 1.605], "birefringence": 0.035, "reflectance_below_the_gap": 0.052, "electronic_polarisability_Å3_per_formula_unit": 14.0, "static_permittivity_tensor": null, "electronic_permittivity_tensor": [[2.5, -0.03, -0.03], [-0.03, 2.55, -0.03], [-0.03, -0.03, 2.56]], "born_charges_e": [{"site": "C1", "mean": -0.09, "tensor": [[-0.13, -0.11, 0.12], [0.03, -0.11, 0], [-0.01, -0.02, -0.04]]}, {"site": "C2", "mean": -0.28, "tensor": [[0.02, 0.22, -0.18], [0.21, -0.41, -0.23], [-0.12, -0.29, -0.45]]}, {"site": "H1", "mean": 1.16, "tensor": [[0.49, -0.22, -0.95], [-0.34, 0.51, 1.22], [-0.59, 0.38, 2.47]]}, {"site": "H2", "mean": 1.11, "tensor": [[1.76, -0.77, 0.51], [-1.2, 0.87, -0.42], [1.19, -0.61, 0.71]]}, {"site": "H3", "mean": 0.43, "tensor": [[0.31, 0.02, -0.07], [0.01, 0.53, -0.09], [-0.05, -0.05, 0.45]]}, {"site": "H4", "mean": 0.05, "tensor": [[0.07, 0.1, 0.02], [0.1, 0.02, 0], [0, 0, 0.06]]}, {"site": "H5", "mean": 0.04, "tensor": [[0.11, -0.05, -0.11], [-0.03, 0.03, -0.03], [-0.12, -0.04, -0.02]]}, {"site": "H6", "mean": 0.45, "tensor": [[0.64, -0.03, 0.28], [0.01, 0.31, 0.06], [0.15, 0.04, 0.4]]}, {"site": "H7", "mean": 0.61, "tensor": [[0.96, -0.6, -0.1], [-0.36, 0.55, 0.08], [-0.1, 0.14, 0.33]]}, {"site": "H8", "mean": 0.12, "tensor": [[0.03, 0.03, 0.03], [0.01, 0.23, 0.04], [0.04, 0.03, 0.09]]}, {"site": "H9", "mean": 0.93, "tensor": [[0.33, 0.04, -0.07], [0.01, 0.37, -0.25], [0.04, -0.5, 2.07]]}, {"site": "H10", "mean": 1.12, "tensor": [[0.48, 0.6, -0.14], [0.55, 2.43, -0.47], [-0.18, -0.75, 0.43]]}, {"site": "P1", "mean": 3.06, "tensor": [[2.94, -0.21, 0.02], [0.14, 3.16, -0.1], [-0.33, 0.14, 3.07]]}, {"site": "P2", "mean": 2.9, "tensor": [[2.71, 0.04, -0.13], [-0.28, 2.91, -0.31], [-0.14, 0.13, 3.07]]}, {"site": "O1", "mean": -1.73, "tensor": [[-1.23, 0.54, 0.56], [0.55, -1.87, -0.86], [0.51, -0.54, -2.07]]}, {"site": "O2", "mean": -1.67, "tensor": [[-1.59, 0.45, -0.39], [0.53, -1.51, 0.7], [-0.52, 0.72, -1.91]]}, {"site": "O3", "mean": -1.48, "tensor": [[-1.05, -0.27, -0.18], [-0.24, -1.22, -0.17], [-0.4, -0.24, -2.18]]}, {"site": "O4", "mean": -1.57, "tensor": [[-1.67, -0.16, 0.34], [-0.17, -1.0, 0.22], [0.4, 0.34, -2.02]]}, {"site": "O5", "mean": -1.61, "tensor": [[-0.98, -0.07, -0.05], [0.07, -2.47, 0.81], [-0.07, 0.78, -1.36]]}, {"site": "O6", "mean": -1.74, "tensor": [[-2.18, -0.26, 0.26], [-0.45, -2.04, 0.24], [0.47, 0.29, -1.02]]}, {"site": "N", "mean": -0.67, "tensor": [[-0.92, 0.22, 0], [0.08, -0.59, -0.05], [0.13, -0.07, -0.5]]}], "infrared_active_frequencies_cm-1": [-738, 67, 106, 128, 138, 171, 179, 201, 217, 233, 248, 268, 286, 291, 309, 341, 402, 419, 449, 496, 509, 540, 559, 635, 736, 815, 907, 934, 951, 973, 992, 1061, 1070, 1094, 1107, 1115, 1120, 1166, 1188, 1206, 1224, 1254, 1259, 1271, 1402, 1453, 1477, 1483, 1488, 1551, 1618, 1631, 1743, 2648, 3035, 3040, 3110, 3153, 3328, 3411], "permittivity_that_each_adds": null, "other_optical_frequencies_cm-1": [50, 85, 114, 134, 142, 164, 175, 191, 216, 225, 238, 242, 264, 290, 309, 339, 377, 387, 439, 473, 486, 505, 525, 618, 661, 690, 782, 904, 950, 958, 977, 992, 1057, 1069, 1094, 1098, 1127, 1147, 1160, 1206, 1224, 1247, 1318, 1409, 1474, 1484, 1546, 1612, 1629, 1740, 2473, 3036, 3041, 3109, 3153, 3329, 3412], "highest_polar_longitudinal_frequency_cm-1": 3417}, "structure": {"cell": {"a": 5.51, "b": 5.865, "c": 11.196, "alpha": 83.16, "beta": 82.23, "gamma": 76.93}, "sites": [["C", "2i", 0.1104, 0.8265, 0.6396], ["C", "2i", 0.2004, 0.6448, 0.7425], ["H", "1a", 0, 0, 0], ["H", "1e", 0.5, 0.5, 0], ["H", "2i", 0.0352, 0.3953, 0.8621], ["H", "2i", 0.0524, 0.0443, 0.3267], ["H", "2i", 0.0585, 0.7421, 0.5678], ["H", "2i", 0.0633, 0.5517, 0.2752], ["H", "2i", 0.1695, 0.3561, 0.1774], ["H", "2i", 0.2585, 0.9181, 0.6023], ["H", "2i", 0.338, 0.3536, 0.5138], ["H", "2i", 0.4543, 0.9288, 0.1956], ["P", "2i", 0.2852, 0.7785, 0.8684], ["P", "2i", 0.4631, 0.4199, 0.6812], ["O", "2i", 0.075, 0.9924, 0.8942], ["O", "2i", 0.2933, 0.5894, 0.9749], ["O", "2i", 0.3391, 0.2846, 0.6029], ["O", "2i", 0.3368, 0.4668, 0.3889], ["O", "2i", 0.4427, 0.7457, 0.2108], ["O", "2i", 0.4624, 0.1579, 0.1742], ["N", "2i", 0.0091, 0.4772, 0.2073]], "relaxed_in": "r²SCAN+rVV10", "starting_structure": "a measured one from the Crystallography Open Database"}, "ground_state": {"method": "r²SCAN+rVV10", "program": "dft", "energy_above_hull_meV_per_atom": 76, "magnetic_order": "none"}, "notes_on_the_results": {"notes": ["Light that passes straight through the layers has indices of 1.575 and 1.601, which differ by 0.025.", "The static permittivity is too unsure to count as a result. A vibration at Γ is imaginary, at 738i cm⁻¹, so in r²SCAN+rVV10 the crystal would distort, unless zero-point motion or heat holds it. The ions' response holds only at a minimum. Moving the atoms along the vibration at 738i cm⁻¹ would lower the space group to P1. From the electrons and the real vibrations alone, the static permittivity would be principal values of 4.12, 6.57 and 19.2, with a mean of 9.97. That leaves out a polar vibration that came out imaginary or at zero, so a real crystal's value may be far higher for a field along that vibration's dipole.", "The lowest optical vibration's kinetic energy is 75% H and 16% P, and the highest one's 92% H.", "By site, the lowest vibration's kinetic energy is 38% H1, 36% H2 and 15% P1.", "A proton lies in a short hydrogen bond, which harmonic vibrations describe poorly.", "The structure's symmetry forbids piezoelectricity."]}, "run_times": {"this_property": ["r²SCAN+rVV10 finite-difference Γ-point phonons with their ground state (40 atoms, 32 k-points): 12 min on 16 vCPUs (Intel Xeon).", "r²SCAN DFPT permittivity and Born charges with their ground state (40 atoms, 32 k-points, further k-points of its own for the field's response): 25 s on 16 vCPUs (Intel Xeon).", "Together these used 3.3 vCPU-hours."]}}